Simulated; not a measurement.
{"formula": "Ce7O12", "space_group": "R-3", "property": "electric field gradients and quadrupole couplings", "method": {"name": "r²SCAN+U (U = 1 eV on Ce)", "program": "dft", "known_error": "In our tests on 74 crystals, none a known magnet or with a U, 83 quadrupole couplings lay typically 10% from the measured ones, but small ones can be far off, and in four salts with nearly degenerate d orbitals Fe's Mössbauer splittings were mostly 1.6 to 3 times too large."}, "notes": ["The gradients are for atoms at rest. Vzz is the tensor's principal value of largest size. A coupling is the size of eQVzz/h, for the isotope's tabulated quadrupole moment Q (Stone, IAEA, INDC(NDS)-0833, 2021). A site's number counts its element's sites in the structure's order.", "Spin–orbit coupling is left out, which can move the gradients at and beside Ce. In our tests it moved some heavy elements' by next to nothing, and Bi's in Bi₂Se₃ by over half.", "The gradients are those of the magnetic state, whose order, uneven filling of the orbitals or slight distortion can give a site a gradient or an asymmetry that the structure's symmetry forbids. Where it makes a site's atoms differ, the largest is given. An NQR line leaves out the hyperfine field of that order, which would split it.", "The remaining notes are on the crystal's structure and ground state.", "r²SCAN+U can choose the wrong magnetic order, or give one to a crystal that really has none."], "caution": "Some of these results are doubtful; see the notes after them.", "values": {"sites": {"Ce1": {"Vzz_1e21_V_per_m2": null}, "Ce2": {"Vzz_1e21_V_per_m2": null}, "O1": {"Vzz_1e21_V_per_m2": 1.52, "asymmetry": 0.48, "Vzz_axis": "at 85° to its shortest bond (to Ce)", "isotope": "17O", "quadrupole_coupling_size_MHz": 0.942, "highest_NQR_line_MHz": 0.271}, "O2": {"Vzz_1e21_V_per_m2": 1.25, "asymmetry": 0.96, "Vzz_axis": "at 70° to its shortest bond (to Ce)", "isotope": "17O", "quadrupole_coupling_size_MHz": 0.776, "highest_NQR_line_MHz": 0.206}}}, "structure": {"cell": {"a": 10.349, "c": 9.632}, "sites": [["Ce", "3a", 0, 0, 0], ["Ce", "18f", 0.0461, 0.2549, 0.6525], ["O", "18f", 0.0347, 0.2205, 0.3978], ["O", "18f", 0.0375, 0.2101, 0.8929]], "relaxed_in": "r²SCAN+U (U = 1 eV on Ce)", "starting_structure": "a measured one from the Crystallography Open Database"}, "ground_state": {"method": "r²SCAN+U", "program": "dft", "energy_above_hull_meV_per_atom": 0, "magnetic_order": "ferromagnetic", "kind_of_order_is_decided_in_this_method": false}, "notes_on_the_results": {"notes": ["In 10²¹ V/m², Vzz comes out as +30.7 (asymmetry 0.00) at Ce1 and −9.12 (asymmetry 0.86) at Ce2. That isn't given as a value, since the f shell may be partly filled, and this calculation can't be relied on for which of its orbitals are filled.", "By Löwdin's projections, O1's p orbital along the axis of Vzz holds 1.63 electrons, and the two across it 1.64 each on average; O2's p orbital along the axis of Vzz holds 1.62 electrons, and the two across it 1.63 each on average. These counts move charge from anions to cations, so they compare only between sites with like neighbours, and to about 0.03 electron. In our tests an imbalance of under 0.2 electron followed the gradient poorly.", "Where the asymmetry is near 1, Vzz's sign and axis say little.", "The remaining notes are on the crystal's structure and ground state.", "The magnetic order is undecided, since the lowest states are too close to rank with confidence.", "The electrons with a U may settle in several states, and this is the lowest that a search found in this cell.", "The crystal comes out as a metal with its U, which suits insulators: a U favours moments, and an order of charges or orbitals that would open a gap can be missed."]}, "run_times": {"this_property": ["r²SCAN+U single point with electric field gradients, 2 runs (19 atoms, spin-polarised): 2.1 min (320 k-points) and 3.2 min (800 k-points) on 16 vCPUs (AMD EPYC).", "r²SCAN+U single point (19 atoms, 324 k-points, spin-polarised): 98 s on 16 vCPUs (AMD EPYC).", "Together these used 1.9 vCPU-hours."]}}